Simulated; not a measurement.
{"formula": "BaZrS3", "space_group": "Pnma", "property": "point defect", "of": {"defect": "interstitial Zr"}, "method": {"name": "DD-RSH-CAM supercell at one k-point, with the atoms held where r²SCAN+rVV10 left them after a search in PBEsol, and corrected for its size", "program": "VASP 6.6.1, with our DFT code for the band gap and the permittivities, and pydefect 0.10.1 for the correction", "known_error": "This sort of defect wasn't checked systematically, but donors' levels deeper than 0.1 eV were 0.4 eV from measured ones on average, and anion vacancies' 0.2 eV."}, "notes": ["Charges from +4 to +2 were calculated, in a supercell of 60 atoms whose images lie 10.0 Å apart. There, at one mean-value k-point, away from Γ, VASP relaxed eight defect structures with PBEsol, and then, with r²SCAN+rVV10, the best at each charge that the defect held. A relaxation stops, often at its first step in the second functional, once it is predicted to gain under 4 meV more in the first or 8 meV in the second, and that gain is counted. One that runs out of steps may have up to 50 meV left. The size correction (after Kumagai and Oba) uses a static permittivity of 59 to 66 by axis.", "VASP then ran DD-RSH-CAM on four of the defect's structures and on the perfect cell, with the atoms held. Those are the states that were stable in r²SCAN or might become so, with any other spin that lay lowest in PBEsol but that neither of the two could hold, and the hybrid hasn't tested any other charge. The valence-band top is the perfect cell's highest level, moved by r²SCAN's step from its k-point to the true top, and the gap of 2.0 eV is DD-RSH-CAM's by our DFT code. DD-RSH-CAM's share of exact exchange falls from 100% at short range to 12% at long range, which is the inverse of the crystal's electronic permittivity, and is half way between at 0.4 Å. Where a band edge is made of d levels whose shell isn't full, DD-RSH-CAM's gap can be far too wide: by 1 to 3 eV in the monoxides from MnO to NiO (Liu et al., 2020, J. Phys.: Condens. Matter 32, 015502). In our tests it is 0.7 eV too wide in TiO₂, whose shell is empty, and in LiCoO₂, whose cobalt has no moment, it is 6.5 eV where HSE06 gives 4.2.", "Only its likeliest places were calculated, so a lower one may have been missed. Only the nearest neighbours are listed, so longer bonds may be left out.", "The remaining notes are on the crystal's structure and ground state.", "The gap in r²SCAN+rVV10 is typically 20 to 30% too narrow, by our tests."], "caution": "Some of these results are doubtful; see the notes after them.", "structure": {"cell": {"a": 7.098, "b": 9.993, "c": 7.011}, "sites": [["Ba", "4c", 0.0467, 0.25, 0.4902], ["Zr", "4a", 0, 0, 0], ["S", "4c", 0.4951, 0.25, 0.5633], ["S", "8d", 0.2105, 0.533, 0.7105]], "relaxed_in": "r²SCAN+rVV10", "starting_structure": "a calculated one from the Materials Project"}, "values": {"host_band_gap_eV": 1.99, "stable_charges": null, "transition_levels": [{"charges": "+4/+3", "above_valence_band_eV": null, "below_conduction_band_eV": null}, {"charges": "+3/+2", "above_valence_band_eV": null, "below_conduction_band_eV": null}, {"charges": "+2/+1", "above_valence_band_eV": null, "below_conduction_band_eV": null}, {"charges": "+1/0", "above_valence_band_eV": null, "below_conduction_band_eV": null}]}, "ground_state": {"method": "r²SCAN+rVV10", "program": "our DFT code", "energy_above_hull_meV_per_atom": 0, "magnetic_order": "none"}, "notes_on_the_results": {"notes": ["As the Fermi level rises through the gap, the defect's charge seems to go from +4 to +3, then +2, then +1, then 0. (+4/+3) isn't settled: at a charge of +3, the study in r²SCAN, with self-interaction taken out, traps its electron, and the hybrid binds it less than that study does, and by under 0.6 eV if at all, on a structure from that study. Whatever that state's energy, the charges +4 and +2 cross 1.78 eV above the valence-band top and 0.21 eV below the conduction-band bottom. (+3/+2) isn't settled: at a charge of +3, the study in r²SCAN, with self-interaction taken out, traps its electron, and the hybrid binds it less than that study does, and by under 0.6 eV if at all, on a structure from that study. The charge of +2 may not be stable at all, since the state at a charge of +3 may lie lower. (+2/+1) is shallow: no supercell had that charge, and a hydrogen-like model with a calculated band mass of 0.36 free-electron masses binds it by under 0.01 eV. (+1/0) is shallow: no supercell had that charge, and a hydrogen-like model with a calculated band mass of 0.36 free-electron masses binds it by under 0.01 eV. No negative state was found to be stable in the gap.", "Counting from the valence-band top, the study from r²SCAN+rVV10's energies, in HSE06's gap of 1.8 eV, has (+4/+3) at 1.48 eV; (+3/+2) not settled; (+2/+1) not settled; (+1/0) not settled. That puts (+4/+3) 0.32 eV below HSE06's conduction-band bottom. That study's energy at a charge of +3 isn't plain r²SCAN's, whose self-interaction tends to spread a carrier. The trapped electron's energy is taken from its orbital, as calculated in the same structure without that carrier. Not all of that study's levels are settled.", "At a charge of +4, it has 6 S at 2.36 to 2.68 Å, and one Ba atom has moved 0.8 Å away from it. At a charge of +2, it has 6 S at 2.41 to 2.80 Å, and one Ba atom has moved 0.8 Å away from it.", "With self-interaction taken out, the study in r²SCAN traps an electron 0.32 eV from the conduction-band bottom, at a charge of +3. Methods can differ by half an eV or more on such a carrier, even on one structure.", "Where Zr has a partly filled d or f shell, its levels are less sure, since its structures and spins come from semilocal functionals, and a hybrid too can misplace such a shell. No run was made at a charge of +1 and 0, so a deeper state there isn't ruled out. No run was made at a negative charge, since the search stops where PBEsol shows no level of the defect's own for more electrons, so such a state isn't ruled out.", "These further numbers aren't settled. A state at a charge of +3 isn't counted, since a carrier is bound less than in r²SCAN with its self-interaction taken out. If it is counted, then by DD-RSH-CAM's own states, at +4, +3 and +2, (+4/+3) lies 0.30 eV below the conduction-band bottom, and (+3/+2) lies 0.12 eV below the conduction-band bottom."]}, "run_times": {"this_property": ["Our DFT code, r²SCAN DFPT permittivity and Born charges with their ground state (20 atoms, 72 k-points, further k-points of its own for the field's response): 1.7 min on 16 vCPUs (AMD EPYC).", "Our DFT code, RPA@r²SCAN dielectric matrix at one q-point with its ground state (20 atoms, 2 k-points, 2,074 empty bands, 150 eV screening cutoff): 65 s on 16 vCPUs (AMD EPYC).", "Our DFT code, DD-RSH-CAM single point (20 atoms, 32 k-points): 2.9 min on 32 vCPUs (Intel Xeon).", "Our DFT code, DD-RSH-CAM's screened stand-in single point with band energies (20 atoms, 32 k-points, bands at 4 k-points): 2.0 min on 32 vCPUs (AMD EPYC).", "Our DFT code, r²SCAN single point, 2 runs (20 atoms): 14 s (24 k-points) and 29 s (90 k-points) on 4 vCPUs (Intel Xeon 6975P-C).", "Our DFT code, r²SCAN single point with band energies, 4 runs (20 atoms): from 12 s (32 k-points, bands at 4 k-points) to 36 s (24 k-points, bands at 57 k-points) on 4 vCPUs, summing to 1.8 min.", "Our DFT code, HSE06 single point with band energies (20 atoms, 32 k-points, bands at 4 k-points): 2.2 min on 32 vCPUs (AMD EPYC).", "Our DFT code, r²SCAN DFPT Γ-point phonons, permittivity and Born charges with their ground state (20 atoms, 72 k-points, further k-points of its own for the field's response): 2.7 min on 16 vCPUs (AMD EPYC).", "pydefect, finite-size charge corrections, 21 runs: 2 to 6 s each on 4 vCPUs (AMD EPYC), summing to 62 s.", "Its runs, timed or not, include those on the perfect crystal, and the semilocal search for the defect's structures."]}}